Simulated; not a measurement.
{"formula": "Ni7Pt", "space_group": "Fm-3m", "property": "a calculation that gave no result", "of": {"calculation": "small strains"}, "method": {"name": "small strains, for the crystal as relaxed in r²SCAN", "program": "The DFT code for the ground state"}, "notes": ["The remaining notes are on the crystal's structure and ground state.", "r²SCAN can give a metal moments that are too large, or that the real one lacks, and can choose the wrong order."], "structure": {"cell": {"a": 7.119}, "sites": [["Ni", "4a", 0, 0, 0], ["Ni", "24d", 0, 0.25, 0.25], ["Pt", "4b", 0.5, 0.5, 0.5]], "relaxed_in": "r²SCAN", "starting_structure": "a calculated one from the Alexandria database"}, "ground_state": {"method": "r²SCAN", "program": "dft", "energy_above_hull_meV_per_atom": 10, "magnetic_order": "ferromagnetic"}, "notes_on_the_results": {"notes": ["A strained cell's electrons did not reach self-consistency."]}, "run_times": {"this_calculation": ["r²SCAN relaxation in a fixed cell for the elastic constants, with its SCF unconverged, 4 runs (8 atoms, 14×14×14 k-mesh, spin-polarised): 4.7 to 14 min each on 16 vCPUs, summing to 34 min."]}}